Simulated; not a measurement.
{"formula": "K2NbF7", "space_group": "P2_1/c", "property": "refractive index and optical absorption", "method": {"name": "r²SCAN by independent particles, moved to HSE06's gap, without excitons, local fields, phonons or spin–orbit coupling", "program": "dft", "known_error": "In our tests on 54 crystals with direct gaps over 1.2 eV, it missed the refractive index measured below the gap by 3% on average, while Abbe numbers were about a quarter too high, and absorption near the edge was often only half the measured."}, "notes": ["The onsets share the error of HSE06's gap. We have no test on such crystals, and in our tests on other compounds of early transition metals HSE06 was usually wider than the measured gap, mostly an edge of absorption, by 0.4 to 1.0 eV.", "Coordinates of k are in the reciprocal axes of the conventional cell.", "The remaining notes are on the crystal's structure and ground state.", "The gap of a halide in r²SCAN is typically 25 to 35% too narrow, by our tests."], "values": {"refractive_index_at_long_wavelengths": 1.5, "electronic_permittivity": 2.25, "refractive_index_at_589_nm": 1.51, "birefringence_at_long_wavelengths": 0.007, "birefringence_at_589_nm": 0.008, "abbe_number": 65, "onset_of_direct_absorption_at_1_per_μm_eV": 6.96, "onset_above_band_gap_eV": 0.01, "onset_of_direct_absorption_at_10_per_μm_eV": 7.53, "direct_absorption_at_589_nm_per_μm": 0, "efficiency_of_an_ideal_solar_cell_0.5_μm_thick_by_direct_absorption_percent": 0.0}, "measured": ["Measured: refractive index 1.44 (at 589 nm, greatest principal value).", "Measured: refractive index 1.437 (at 589 nm, least principal value)."], "structure": {"cell": {"a": 5.774, "b": 12.659, "c": 8.507, "beta": 90.07}, "sites": [["K", "4e", 0.237, 0.2173, 0.4451], ["K", "4e", 0.2378, 0.5599, 0.3204], ["Nb", "4e", 0.2735, 0.6289, 0.7799], ["F", "4e", 0.0433, 0.6075, 0.6111], ["F", "4e", 0.0439, 0.7442, 0.8018], ["F", "4e", 0.1934, 0.6253, 0.0009], ["F", "4e", 0.2077, 0.0216, 0.2914], ["F", "4e", 0.4348, 0.0767, 0.6303], ["F", "4e", 0.4641, 0.7424, 0.2933], ["F", "4e", 0.4662, 0.6099, 0.5914]], "relaxed_in": "r²SCAN", "starting_structure": "a calculated one from the Materials Project"}, "ground_state": {"method": "r²SCAN", "program": "dft", "energy_above_hull_meV_per_atom": 0, "magnetic_order": "none"}, "notes_on_the_results": {"notes": ["Every transition is moved up by 1.52 eV, which makes the least direct gap 6.96 eV, as in HSE06. That is also its band gap, to within 0.02 eV.", "The transition across r²SCAN's least direct gap, at the zone-boundary point k = (0.5, 0, 0), is weak: its Kane energy 2|p|²/m is 0.02 eV, as a mean over polarisations. Several states lie at each end, and the Kane energy is summed over those at one end. The first transition at that point whose mean Kane energy is 1 eV or more lies 1.06 eV higher.", "Some polarisation reaches 1 per μm at 6.96 eV, and at 7.07 eV all of them do, a spread of 0.11 eV. The first polarisation lies at 43° from a and the last at 42° from a, 85° apart.", "Up to 14 eV, the mean ε₂, smoothed by 0.1 eV, has 6 peaks, of which the lowest in energy and the most prominent are 2.9 at 8.5 eV, 2.9 at 10.8 eV, 3.2 at 11.8 eV and 3.4 at 12.3 eV."]}, "run_times": {"this_property": ["HSE06 single point with band energies (40 atoms, 12 k-points, bands at 7 k-points): 34 s on 32 vCPUs (AMD EPYC).", "r²SCAN single point with independent-particle optics (40 atoms, 36 k-points, 18-point k-mesh for the optics, 308 bands, k·p interpolation between the k-points): 45 s on 16 vCPUs (AMD EPYC).", "r²SCAN single point with independent-particle optics (40 atoms, 36 k-points, 1 k-point for the optics, 99 empty bands): 29 s on 16 vCPUs (AMD EPYC).", "Together these used 38 vCPU-minutes."]}}